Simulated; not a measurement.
{"formula": "Zr4Ga2CN", "space_group": "P-3m1", "property": "relaxed structure and formation energy", "method": {"name": "r²SCAN", "program": "dft", "known_error": "On alloys and other crystals with few anions or none in our tests, it missed measured formation enthalpies by 0.05 eV per atom and volumes by 1.5% on average. Its competing phases and elements may have used any of our builds. Put on one zero, their energies agreed within 0.13 meV per atom in nine of ten, but about one magnetic run in fifty ended in another state."}, "notes": ["A learned potential took the relaxation's first steps, and DFT finished it. No distortion of lower symmetry was looked for, except any that an order of spins or orbitals brings, so the crystal may be unstable against one.", "The hull is built from a list of measured and predicted phases of these elements, in the same method. Most of those were relaxed by a learned potential and then loosely by DFT, which in a few left the potential's cell as it was.", "In our tests the cohesive energies of 22 transition metals missed by 0.4 eV per atom on average, and a compound carries its elements' errors in proportion.", "The states at the Fermi level are averaged over about 0.1 eV.", "A label such as Zr1 counts that element's sites, in the structure's order.", "Our list of phases has no other structure of this formula, so none was compared."], "structure": {"cell": {"a": 3.308, "c": 13.979}, "sites": [["Zr", "2d", "1/3", "2/3", 0.0907], ["Zr", "2d", "1/3", "2/3", 0.4114], ["Ga", "2d", "1/3", "2/3", 0.7477], ["C", "1a", 0, 0, 0], ["N", "1b", 0, 0, 0.5]], "relaxed_in": "r²SCAN", "before_relaxation": {"source": "a calculated one from the Open Quantum Materials Database", "space_group": "P-3m1", "cell": {"a": 3.314, "c": 14.064}, "sites": [["Zr", "2d", "1/3", "2/3", 0.0904], ["Zr", "2d", "1/3", "2/3", 0.4112], ["Ga", "2d", "1/3", "2/3", 0.7483], ["C", "1a", 0, 0, 0], ["N", "1b", 0, 0, 0.5]]}}, "values": {"formation_energy_eV_per_atom": -1.051, "energy_above_hull_meV_per_atom": 78, "cohesive_energy_eV_per_atom": 6.16, "band_gap_eV": 0.0, "states_at_fermi_level_per_eV_per_atom": 0.33, "unenhanced_sommerfeld_coefficient_mJ_per_K2_per_mol_of_atoms": 0.77, "density_g_per_cm3": 6.65, "volume_Å3_per_atom": 16.56, "magnetic_order": "none", "dimensions_of_bonding": 3, "is_polar": false, "nearest_neighbours_Å": {"Zr–N": 2.28, "Zr–C": 2.29, "Zr–Ga": 2.93}, "neighbours": {"Zr1": "3 C at 2.29 Å, 3 Ga at 2.96 Å and 9 Zr (3 at 3.17 and 6 at 3.31 Å)", "Zr2": "3 N at 2.28 Å, 3 Ga at 2.93 Å and 9 Zr (3 at 3.13 and 6 at 3.31 Å)", "Ga": "6 Zr (3 at 2.93 and 3 at 2.96 Å) and 6 Ga at 3.31 Å [anticuboctahedron]", "C": "6 Zr at 2.29 Å [CZr₆ octahedron]", "N": "6 Zr at 2.28 Å [NZr₆ octahedron, angles 87 to 93°]"}, "lowest_mixture_of_other_formulas": [{"formula": "ZrGa", "space_group": "I4_1/amd", "share_of_atoms": 0.5, "formation_energy_eV_per_atom": -0.724, "structure_is_from": "the Materials Project"}, {"formula": "Zr2CN", "space_group": "I4_1/amd", "share_of_atoms": 0.5, "formation_energy_eV_per_atom": -1.534, "structure_is_from": "our own calculations"}], "energy_above_that_mixture_meV_per_atom": 78}, "notes_on_the_results": {"notes": ["Through its 3 C, Zr1 shares edges with 3 Zr, and corners with 9 Zr (Zr–C–Zr 92 to 180°). Through its 3 N, Zr2 shares edges with 3 Zr, and corners with 9 Zr (Zr–N–Zr 93 to 180°). That count leaves out Ga.", "The formation energy is relative to ω-Zr (lower in r²SCAN than its usual form), α-Ga, graphite and N₂ molecules.", "No lower state came from starting with parallel spins."]}, "run_times": {"relaxation_and_ground_state": ["The learned potential PET-MAD, first guess at the structure, which DFT may not use (8 atoms): 11 s on 4 vCPUs (Intel Xeon).", "r²SCAN single point, 5 runs (8 atoms): from 8 s (98 k-points, spin-polarised) to 27 s (900 k-points) on 4 vCPUs (Intel Xeon), summing to 89 s.", "r²SCAN relaxation (8 atoms, 288 k-points, 6 steps): 28 s on 4 vCPUs (Intel Xeon).", "r²SCAN single point with band energies (8 atoms, 432 k-points, bands at 221 k-points): 18 s on 16 vCPUs (Intel Xeon).", "Together these used 13 vCPU-minutes."]}}